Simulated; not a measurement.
{"formula": "Sc11Mg9Zn4", "space_group": "Cmmm", "property": "relaxed structure and formation energy", "method": {"name": "r²SCAN", "program": "dft", "known_error": "On alloys and other crystals with few anions or none in our tests, it missed measured formation enthalpies by 0.05 eV per atom and volumes by 1.5% on average. Its competing phases and elements may have used any of our builds. Put on one zero, their energies agreed within 0.13 meV per atom in nine of ten, but about one magnetic run in fifty ended in another state."}, "notes": ["A learned potential took the relaxation's first steps, and DFT finished it. No distortion of lower symmetry was looked for, except any that an order of spins or orbitals brings, so the crystal may be unstable against one.", "The hull is built from a list of measured and predicted phases of these elements, in the same method. Most of those were relaxed by a learned potential and then loosely by DFT, which in a few left the potential's cell as it was.", "In our tests the cohesive energies of 22 transition metals missed by 0.4 eV per atom on average, and a compound carries its elements' errors in proportion.", "The states at the Fermi level are averaged over about 0.1 eV.", "A label such as Sc1 counts that element's sites, in the structure's order.", "The formation energy is relative to hcp Sc (ferromagnetic in r²SCAN, unlike the real metal; the moments lower that metal by about 40 meV per Sc atom), hcp Mg and hcp Zn.", "Our list of phases has no other structure of this formula, so none was compared."], "caution": "Some of these results are doubtful; see the notes after them.", "values": {"formation_energy_eV_per_atom": -0.145, "energy_above_hull_meV_per_atom": 19, "cohesive_energy_eV_per_atom": 2.88, "band_gap_eV": 0.0, "states_at_fermi_level_per_eV_per_atom": 0.81, "unenhanced_sommerfeld_coefficient_mJ_per_K2_per_mol_of_atoms": 1.91, "density_g_per_cm3": 3.1, "volume_Å3_per_atom": 21.78, "magnetic_order": "ferromagnetic", "kind_of_order_is_decided_in_this_method": false, "net_moment_μB_per_formula_unit": 0.09, "dimensions_of_bonding": 3, "is_polar": false, "nearest_neighbours_Å": {"Sc–Zn": 2.8, "Mg–Zn": 2.91, "Sc–Mg": 3.06}, "neighbours": {"Sc1": "8 Mg at 3.08 Å and 4 Sc (2 at 3.34 and 2 at 3.51 Å) [cuboctahedron]", "Sc2 and Sc4": "4 Zn at 2.82 to 2.83 Å, 6 Mg at 3.22 to 3.38 Å and 4 Sc at 3.51 to 3.67 Å", "Sc3": "8 Mg (4 at 3.16 and 4 at 3.17 Å) and 5 Sc (1 at 3.34, 2 at 3.46 and 2 at 3.51 Å)", "Sc5": "2 Zn at 2.80 Å, 6 Mg (2 at 3.06, 2 at 3.09 and 2 at 3.17 Å) and 6 Sc at 3.38 to 3.67 Å", "Mg1": "4 Zn at 2.91 Å, 8 Sc (4 at 3.37 and 4 at 3.38 Å) and 2 Mg at 3.51 Å", "Mg2": "8 Sc at 3.09 to 3.24 Å, 1 Zn at 3.11 Å and 3 Mg (1 at 3.11 and 2 at 3.51 Å)", "Mg3": "1 Zn at 3.05 Å, 8 Sc at 3.06 to 3.22 Å and 3 Mg (1 at 3.16 and 2 at 3.51 Å)", "Zn": "6 Sc (2 at 2.80, 2 at 2.82 and 2 at 2.83 Å) and 3 Mg (1 at 2.91, 1 at 3.05 and 1 at 3.11 Å)"}, "shortest_distances_of_other_pairs_Å": {"Zn–Zn": 3.51}, "lowest_mixture_of_other_formulas": [{"formula": "Sc2Zn", "space_group": "Pnma", "share_of_atoms": 0.5, "formation_energy_eV_per_atom": -0.295, "structure_is_from": "OQMD"}, {"formula": "ScMg3", "space_group": "P6_3/mmc", "share_of_atoms": 0.5, "formation_energy_eV_per_atom": -0.033, "structure_is_from": "the Materials Project"}], "energy_above_that_mixture_meV_per_atom": 19}, "structure": {"cell": {"a": 14.075, "b": 21.165, "c": 3.51}, "sites": [["Sc", "2a", 0, 0, 0], ["Sc", "4g", 0.2953, 0, 0], ["Sc", "4i", 0, 0.1577, 0], ["Sc", "4i", 0, 0.3634, 0], ["Sc", "8p", 0.2449, 0.1702, 0], ["Mg", "2c", 0.5, 0, 0.5], ["Mg", "8q", 0.1106, 0.2575, 0.5], ["Mg", "8q", 0.1401, 0.0746, 0.5], ["Zn", "8q", 0.1456, 0.4026, 0.5]], "relaxed_in": "r²SCAN", "before_relaxation": {"source": "a calculated one from the Alexandria database", "space_group": "Cmmm", "cell": {"a": 14.088, "b": 21.158, "c": 3.525}, "sites": [["Sc", "2a", 0, 0, 0], ["Sc", "4g", 0.2928, 0, 0], ["Sc", "4i", 0, 0.1578, 0], ["Sc", "4i", 0, 0.3616, 0], ["Sc", "8p", 0.2453, 0.1702, 0], ["Mg", "2c", 0.5, 0, 0.5], ["Mg", "8q", 0.1111, 0.2567, 0.5], ["Mg", "8q", 0.1393, 0.0751, 0.5], ["Zn", "8q", 0.1452, 0.403, 0.5]]}}, "notes_on_the_results": {"notes": ["The magnetic order is undecided, since the lowest states are too close to rank with confidence. DFT often gives a metal weak moments that the real one lacks, so this one's may not be real."]}, "run_times": {"relaxation_and_ground_state": ["The learned potential PET-MAD, first guess at the structure, which DFT may not use (24 atoms): 16 s on 4 vCPUs (AMD EPYC).", "r²SCAN single point, 2 runs (24 atoms): 28 s (64 k-points, light settings) and 81 s (20 k-points, spin-polarised) on 4 vCPUs (Intel Xeon).", "r²SCAN single point, 15 runs (spin-polarised): from 36 s (24 atoms, 64 k-points, light settings) to 4.5 min (48 atoms, 96 k-points) on 16 vCPUs, summing to 31 min.", "r²SCAN relaxation (24 atoms, 99 k-points, spin-polarised, 6 steps): 3.1 min on 16 vCPUs (Intel Xeon).", "r²SCAN single point with band energies (24 atoms, 192 k-points, bands at 104 k-points, spin-polarised): 3.5 min on 16 vCPUs (Intel Xeon).", "Together these used 10 vCPU-hours."]}}